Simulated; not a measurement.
{"material": "amorphous B₀.₈Hf₀.₂O₁.₆ on 4H-SiC", "family": "amorphous insulators on GaN and silicon carbide", "design": {"channel": "4H-SiC", "host": "B", "guest": "Hf", "share": 0.2, "nitrogen": 0}, "what": "one periodic stack of amorphous B₀.₈Hf₀.₂O₁.₆ and 4H-SiC(0001), with two interfaces", "formula": "Hf9B36C120H24O84Si120", "method": "Quenched from the melt with the learned potential PET-MAD, and partly relaxed in r²SCAN with the channel's inner planes held. The barriers use this stack's line-up, HSE06 edges for the channel, and dielectric-dependent PBE0 edges for the vibrating glass. The channel is two mirrored halves, whose backs are capped with hydrogen and face each other across a gap.", "check_against_measurements": {"summary": "Barriers for holes were compared with 18 photoemission values from three groups, mostly of simple oxides on GaN. A change of insulator within one group's values was 0.63 eV off, against 1.03 eV for predicting no change, but among the metal oxides alone it was hardly better than predicting no change. Barriers for electrons failed the same check (1.6 eV off, no better than no change), and oxynitrides, the interface's own dipole and the other properties are unchecked.", "properties": {"barrier for holes": {"bar": "missed, with an error in a change of 0.63 eV, where 0.5 was allowed and predicting no change gives 1.03", "least_change_taken_as_resolved": "0.65 eV"}}, "failed": {"barrier for electrons": "an error in a change of 1.63 eV, against a bar of 0.50 and 1.60 for predicting no change"}}, "known_limit": "Against 12 measured cases on GaN and SiC, ten of this method's conduction edges were within about 0.8 eV, as often high as low. MgO's was about 3 eV too low, and that of an oxide of Al and Ti 1.5 eV too high. So a change in the barrier for electrons between insulators was no better than predicting none.", "caveats": ["By our own rule, a cell is partly crystallised if its cations' strongest Bragg peak is over half a perfect crystal's. Glassy ones have 0.15 to 0.4 of it, and some lie between.", "The hybrid's gaps of these glasses can miss those of real films by about 2 eV either way. Silica's is 9.9 eV against a measured 8.9 (Afanas'ev and Stesmans, 2000), and MgO's barriers on GaN are 2.3 eV for holes and 0.1 for electrons, against a measured 1.2 and 2.8 (Supardan and colleagues, 2019)."], "quench_ps": 13.8, "partly_crystallised": false, "strongest_bragg_peak_of_the_cations": 0.235, "barriers_ev": {"electrons": 2.601, "holes": 3.299}, "r2scan_gap_at_one_k_point_ev": 2.738, "largest_force_left_ev_angstrom": 0.083, "structure_from_learned_potential": {"lattice_angstrom": [[9.228, 5.328, 0.0], [-9.228, 5.328, 0.0], [0.0, 0.0, 46.549]], "sites_fractional": [["Si", 0.0025, 0.4951, 0.5876], ["Si", 0.1688, 0.8294, 0.5883], ["Si", 0.9976, 0.9977, 0.5896], ["Si", 0.1632, 0.3342, 0.5882], ["Si", 0.3304, 0.6679, 0.5881], ["Si", 0.3318, 0.1661, 0.5903], ["Si", 0.5031, 0.5095, 0.5893], ["Si", 0.6664, 0.8301, 0.5869], ["Si", 0.5017, 0.9969, 0.5892], ["Si", 0.6709, 0.3289, 0.5891], ["Si", 0.8293, 0.6588, 0.5891], ["Si", 0.8322, 0.1667, 0.5855], ["C", 0.1647, 0.6637, 0.5739], ["C", 0.3351, 0.0005, 0.5762], ["C", 0.1657, 0.1664, 0.5763], ["C", 0.3324, 0.5004, 0.5757], ["C", 0.4992, 0.8316, 0.5748], ["C", 0.5024, 0.336, 0.5781], ["C", 0.669, 0.6662, 0.5737], ["C", 0.833, 0.9988, 0.575], ["C", 0.6632, 0.1628, 0.5738], ["C", 0.835, 0.4959, 0.5754], ["C", 0.9996, 0.8306, 0.5768], ["C", 0.9995, 0.3309, 0.5731], ["Si", 0.1661, 0.666, 0.5341], ["Si", 0.3339, 0.0004, 0.5351], ["Si", 0.1664, 0.1664, 0.5352], ["Si", 0.3332, 0.5003, 0.5349], ["Si", 0.4996, 0.8331, 0.5345], ["Si", 0.5005, 0.334, 0.5357], ["Si", 0.667, 0.6663, 0.5341], ["Si", 0.8335, 0.9996, 0.5344], ["Si", 0.6654, 0.1658, 0.534], ["Si", 0.8336, 0.4992, 0.5347], ["Si", 0.9997, 0.8327, 0.5353], ["Si", 0.0001, 0.3332, 0.5336], ["C", 0.1667, 0.5, 0.5212], ["C", 0.3333, 0.8333, 0.5212], ["C", 0.1667, 1.0, 0.5212], ["C", 0.3333, 0.3333, 0.5212], ["C", 0.5, 0.6667, 0.5212], ["C", 0.5, 0.1667, 0.5212], ["C", 0.6667, 0.5, 0.5212], ["C", 0.8333, 0.8333, 0.5212], ["C", 0.6667, 1.0, 0.5212], ["C", 0.8333, 0.3333, 0.5212], ["C", 0.0, 0.6667, 0.5212], ["C", 0.0, 0.1667, 0.5212], ["Si", 0.1667, 0.5, 0.4805], ["Si", 0.3333, 0.8333, 0.4805], ["Si", 0.1667, 1.0, 0.4805], ["Si", 0.3333, 0.3333, 0.4805], ["Si", 0.5, 0.6667, 0.4805], ["Si", 0.5, 0.1667, 0.4805], ["Si", 0.6667, 0.5, 0.4805], ["Si", 0.8333, 0.8333, 0.4805], ["Si", 0.6667, 1.0, 0.4805], ["Si", 0.8333, 0.3333, 0.4805], ["Si", 0.0, 0.6667, 0.4805], ["Si", 0.0, 0.1667, 0.4805], ["C", 0.1667, 0.6667, 0.467], ["C", 0.3333, 0.0, 0.467], ["C", 0.1667, 0.1667, 0.467], ["C", 0.3333, 0.5, 0.467], ["C", 0.5, 0.8333, 0.467], ["C", 0.5, 0.3333, 0.467], ["C", 0.6667, 0.6667, 0.467], ["C", 0.8333, 0.0, 0.467], ["C", 0.6667, 0.1667, 0.467], ["C", 0.8333, 0.5, 0.467], ["C", 0.0, 0.8333, 0.467], ["C", 0.0, 0.3333, 0.467], ["Si", 0.1667, 0.6667, 0.4264], ["Si", 0.3333, 0.0, 0.4264], ["Si", 0.1667, 0.1667, 0.4264], ["Si", 0.3333, 0.5, 0.4264], ["Si", 0.5, 0.8333, 0.4264], ["Si", 0.5, 0.3333, 0.4264], ["Si", 0.6667, 0.6667, 0.4264], ["Si", 0.8333, 0.0, 0.4264], ["Si", 0.6667, 0.1667, 0.4264], ["Si", 0.8333, 0.5, 0.4264], ["Si", 0.0, 0.8333, 0.4264], ["Si", 0.0, 0.3333, 0.4264], ["C", 1.0, 0.5, 0.413], ["C", 0.1667, 0.8333, 0.413], ["C", 0.0, 0.0, 0.413], ["C", 0.1667, 0.3333, 0.413], ["C", 0.3333, 0.6667, 0.413], ["C", 0.3333, 0.1667, 0.413], ["C", 0.5, 0.5, 0.413], ["C", 0.6667, 0.8333, 0.413], ["C", 0.5, 1.0, 0.413], ["C", 0.6667, 0.3333, 0.413], ["C", 0.8333, 0.6667, 0.413], ["C", 0.8333, 0.1667, 0.413], ["Si", 1.0, 0.5, 0.3724], ["Si", 0.1667, 0.8333, 0.3724], ["Si", 0.0, 0.0, 0.3724], ["Si", 0.1667, 0.3333, 0.3724], ["Si", 0.3333, 0.6667, 0.3724], ["Si", 0.3333, 0.1667, 0.3724], ["Si", 0.5, 0.5, 0.3724], ["Si", 0.6667, 0.8333, 0.3724], ["Si", 0.5, 1.0, 0.3724], ["Si", 0.6667, 0.3333, 0.3724], ["Si", 0.8333, 0.6667, 0.3724], ["Si", 0.8333, 0.1667, 0.3724], ["C", 0.1667, 0.6667, 0.3588], ["C", 0.3333, 0.0, 0.3588], ["C", 0.1667, 0.1667, 0.3588], ["C", 0.3333, 0.5, 0.3588], ["C", 0.5, 0.8333, 0.3588], ["C", 0.5, 0.3333, 0.3588], ["C", 0.6667, 0.6667, 0.3588], ["C", 0.8333, 0.0, 0.3588], ["C", 0.6667, 0.1667, 0.3588], ["C", 0.8333, 0.5, 0.3588], ["C", 0.0, 0.8333, 0.3588], ["C", 0.0, 0.3333, 0.3588], ["H", 0.1667, 0.6667, 0.3358], ["H", 0.3333, 0.0, 0.3358], ["H", 0.1667, 0.1667, 0.3358], ["H", 0.3333, 0.5, 0.3358], ["H", 0.5, 0.8333, 0.3358], ["H", 0.5, 0.3333, 0.3358], ["H", 0.6667, 0.6667, 0.3358], ["H", 0.8333, 0.0, 0.3358], ["H", 0.6667, 0.1667, 0.3358], ["H", 0.8333, 0.5, 0.3358], ["H", 0.0, 0.8333, 0.3358], ["H", 0.0, 0.3333, 0.3358], ["Si", 0.9951, 0.5005, 0.9993], ["Si", 0.1657, 0.836, 0.0001], ["Si", 0.9993, 0.0077, 0.9999], ["Si", 0.1737, 0.3407, 0.0007], ["Si", 0.3344, 0.6744, 0.9985], ["Si", 0.3333, 0.1657, 0.0025], ["Si", 0.4962, 0.5029, 0.0003], ["Si", 0.6644, 0.8352, 0.0], ["Si", 0.4991, 0.0021, 0.9988], ["Si", 0.6736, 0.3405, 0.9992], ["Si", 0.8345, 0.6737, 0.0005], ["Si", 0.836, 0.1662, 0.9996], ["C", 0.1646, 0.6668, 0.0124], ["C", 0.3336, 1.0, 0.0145], ["C", 0.1675, 0.1708, 0.014], ["C", 0.3347, 0.5076, 0.014], ["C", 0.4996, 0.8369, 0.0135], ["C", 0.5027, 0.3372, 0.0125], ["C", 0.6643, 0.6676, 0.0132], ["C", 0.8315, 0.0001, 0.0139], ["C", 0.6692, 0.1701, 0.0118], ["C", 0.8343, 0.5058, 0.0141], ["C", 0.0011, 0.8406, 0.0131], ["C", 0.002, 0.3357, 0.0125], ["Si", 0.1664, 0.6664, 0.0535], ["Si", 0.3334, 0.9994, 0.0544], ["Si", 0.1663, 0.167, 0.0544], ["Si", 0.3336, 0.5019, 0.0543], ["Si", 0.4997, 0.8339, 0.0538], ["Si", 0.5012, 0.3345, 0.0539], ["Si", 0.6658, 0.6665, 0.054], ["Si", 0.8327, 0.9998, 0.0542], ["Si", 0.6671, 0.167, 0.0533], ["Si", 0.8336, 0.501, 0.0542], ["Si", 0.0004, 0.8349, 0.0539], ["Si", 0.0004, 0.3339, 0.0537], ["C", 0.1667, 0.5, 0.0675], ["C", 0.3333, 0.8333, 0.0675], ["C", 0.1667, 1.0, 0.0675], ["C", 0.3333, 0.3333, 0.0675], ["C", 0.5, 0.6667, 0.0675], ["C", 0.5, 0.1667, 0.0675], ["C", 0.6667, 0.5, 0.0675], ["C", 0.8333, 0.8333, 0.0675], ["C", 0.6667, 1.0, 0.0675], ["C", 0.8333, 0.3333, 0.0675], ["C", 0.0, 0.6667, 0.0675], ["C", 0.0, 0.1667, 0.0675], ["Si", 0.1667, 0.5, 0.1082], ["Si", 0.3333, 0.8333, 0.1082], ["Si", 0.1667, 1.0, 0.1082], ["Si", 0.3333, 0.3333, 0.1082], ["Si", 0.5, 0.6667, 0.1082], ["Si", 0.5, 0.1667, 0.1082], ["Si", 0.6667, 0.5, 0.1082], ["Si", 0.8333, 0.8333, 0.1082], ["Si", 0.6667, 1.0, 0.1082], ["Si", 0.8333, 0.3333, 0.1082], ["Si", 0.0, 0.6667, 0.1082], ["Si", 0.0, 0.1667, 0.1082], ["C", 0.1667, 0.6667, 0.1217], ["C", 0.3333, 0.0, 0.1217], ["C", 0.1667, 0.1667, 0.1217], ["C", 0.3333, 0.5, 0.1217], ["C", 0.5, 0.8333, 0.1217], ["C", 0.5, 0.3333, 0.1217], ["C", 0.6667, 0.6667, 0.1217], ["C", 0.8333, 0.0, 0.1217], ["C", 0.6667, 0.1667, 0.1217], ["C", 0.8333, 0.5, 0.1217], ["C", 0.0, 0.8333, 0.1217], ["C", 0.0, 0.3333, 0.1217], ["Si", 0.1667, 0.6667, 0.1623], ["Si", 0.3333, 0.0, 0.1623], ["Si", 0.1667, 0.1667, 0.1623], ["Si", 0.3333, 0.5, 0.1623], ["Si", 0.5, 0.8333, 0.1623], ["Si", 0.5, 0.3333, 0.1623], ["Si", 0.6667, 0.6667, 0.1623], ["Si", 0.8333, 0.0, 0.1623], ["Si", 0.6667, 0.1667, 0.1623], ["Si", 0.8333, 0.5, 0.1623], ["Si", 0.0, 0.8333, 0.1623], ["Si", 0.0, 0.3333, 0.1623], ["C", 1.0, 0.5, 0.1757], ["C", 0.1667, 0.8333, 0.1757], ["C", 0.0, 0.0, 0.1757], ["C", 0.1667, 0.3333, 0.1757], ["C", 0.3333, 0.6667, 0.1757], ["C", 0.3333, 0.1667, 0.1757], ["C", 0.5, 0.5, 0.1757], ["C", 0.6667, 0.8333, 0.1757], ["C", 0.5, 1.0, 0.1757], ["C", 0.6667, 0.3333, 0.1757], ["C", 0.8333, 0.6667, 0.1757], ["C", 0.8333, 0.1667, 0.1757], ["Si", 1.0, 0.5, 0.2164], ["Si", 0.1667, 0.8333, 0.2164], ["Si", 0.0, 0.0, 0.2164], ["Si", 0.1667, 0.3333, 0.2164], ["Si", 0.3333, 0.6667, 0.2164], ["Si", 0.3333, 0.1667, 0.2164], ["Si", 0.5, 0.5, 0.2164], ["Si", 0.6667, 0.8333, 0.2164], ["Si", 0.5, 1.0, 0.2164], ["Si", 0.6667, 0.3333, 0.2164], ["Si", 0.8333, 0.6667, 0.2164], ["Si", 0.8333, 0.1667, 0.2164], ["C", 0.1667, 0.6667, 0.2299], ["C", 0.3333, 0.0, 0.2299], ["C", 0.1667, 0.1667, 0.2299], ["C", 0.3333, 0.5, 0.2299], ["C", 0.5, 0.8333, 0.2299], ["C", 0.5, 0.3333, 0.2299], ["C", 0.6667, 0.6667, 0.2299], ["C", 0.8333, 0.0, 0.2299], ["C", 0.6667, 0.1667, 0.2299], ["C", 0.8333, 0.5, 0.2299], ["C", 0.0, 0.8333, 0.2299], ["C", 0.0, 0.3333, 0.2299], ["H", 0.1667, 0.6667, 0.2529], ["H", 0.3333, 0.0, 0.2529], ["H", 0.1667, 0.1667, 0.2529], ["H", 0.3333, 0.5, 0.2529], ["H", 0.5, 0.8333, 0.2529], ["H", 0.5, 0.3333, 0.2529], ["H", 0.6667, 0.6667, 0.2529], ["H", 0.8333, 0.0, 0.2529], ["H", 0.6667, 0.1667, 0.2529], ["H", 0.8333, 0.5, 0.2529], ["H", 0.0, 0.8333, 0.2529], ["H", 0.0, 0.3333, 0.2529], ["B", 0.5098, 0.2876, 0.682], ["O", 0.8484, 0.0308, 0.7999], ["B", 0.3266, 0.3694, 0.9064], ["O", 0.5607, 0.4776, 0.8068], ["O", 0.9064, 0.0338, 0.6697], ["B", 0.6089, 0.6857, 0.6363], ["O", 0.681, 0.1344, 0.6602], ["B", 0.5707, 0.9936, 0.6517], ["O", 0.076, 0.4723, 0.749], ["O", 0.1337, 0.0791, 0.8772], ["O", 0.9961, 0.0349, 0.9647], ["Hf", 0.92, 0.1945, 0.6928], ["O", 0.7949, 0.0388, 0.8928], ["O", 0.8569, 0.1584, 0.9645], ["O", 0.8858, 0.5864, 0.8319], ["B", 0.4052, 0.7607, 0.7551], ["O", 0.9716, 0.8609, 0.9019], ["O", 0.3824, 0.16, 0.8643], ["O", 0.5134, 0.5545, 0.6234], ["O", 0.9756, 0.2822, 0.8817], ["O", 0.7647, 0.7883, 0.8073], ["O", 0.7537, 0.0331, 0.7336], ["B", 0.1346, 0.2903, 0.8137], ["O", 0.3124, 0.3264, 0.8795], ["B", 0.9789, 0.0745, 0.7825], ["O", 0.5908, 0.8892, 0.8648], ["O", 0.5791, 0.2607, 0.7046], ["O", 0.5128, 0.9923, 0.6245], ["B", 0.7375, 0.958, 0.8687], ["O", 0.0218, 0.6576, 0.7552], ["B", 0.7329, 0.1452, 0.7394], ["Hf", 0.7632, 0.5765, 0.7993], ["B", 0.0789, 0.9327, 0.8825], ["O", 0.4262, 0.9704, 0.878], ["O", 0.3261, 0.1634, 0.625], ["O", 0.2654, 0.7063, 0.7658], ["B", 0.2747, 0.1813, 0.8733], ["O", 0.4669, 0.5017, 0.9641], ["O", 0.143, 0.3438, 0.623], ["B", 0.328, 0.4093, 0.9499], ["O", 0.5311, 0.8797, 0.6684], ["O", 0.5219, 0.7916, 0.772], ["O", 0.7596, 0.4135, 0.7771], ["O", 0.4731, 0.8347, 0.9109], ["B", 0.733, 0.2131, 0.6347], ["Hf", 0.3857, 0.3594, 0.7852], ["O", 0.4885, 0.4334, 0.7459], ["O", 0.3455, 0.6896, 0.963], ["O", 0.6519, 0.692, 0.6643], ["O", 0.4295, 0.7834, 0.7263], ["O", 0.9637, 0.487, 0.9643], ["O", 0.6042, 0.2127, 0.8065], ["O", 0.1874, 0.8155, 0.6228], ["O", 0.0149, 0.4779, 0.6227], ["O", 0.0695, 0.2806, 0.7219], ["B", 0.9846, 0.3131, 0.853], ["O", 0.2763, 0.4313, 0.7495], ["O", 0.656, 0.8251, 0.965], ["O", 0.767, 0.6861, 0.7615], ["O", 0.6887, 0.3043, 0.624], ["B", 0.8103, 0.9163, 0.8203], ["O", 0.3321, 0.1577, 0.9682], ["O", 0.8353, 0.5038, 0.9239], ["B", 0.0961, 0.7074, 0.679], ["O", 0.9918, 0.1663, 0.9238], ["B", 0.961, 0.534, 0.8461], ["B", 0.6849, 0.2706, 0.7821], ["Hf", 0.5323, 0.7388, 0.6968], ["O", 0.8233, 0.9451, 0.8487], ["O", 0.9917, 0.7193, 0.666], ["B", 0.3254, 0.1586, 0.9397], ["O", 0.8636, 0.6654, 0.7167], ["Hf", 0.7765, 0.5816, 0.6648], ["O", 0.166, 0.8334, 0.9654], ["O", 0.3163, 0.0576, 0.9222], ["O", 0.7859, 0.2507, 0.717], ["O", 0.4839, 0.9928, 0.9644], ["O", 0.6507, 0.6669, 0.9136], ["O", 0.9832, 0.9903, 0.6241], ["O", 0.7033, 0.7637, 0.7219], ["O", 0.8249, 0.1791, 0.6204], ["O", 0.3798, 0.1705, 0.6746], ["O", 0.0956, 0.6877, 0.7083], ["B", 0.7738, 0.6943, 0.7327], ["O", 0.7012, 0.3617, 0.9641], ["B", 0.1382, 0.3943, 0.7399], ["Hf", 0.8364, 0.6897, 0.9244], ["O", 0.3336, 0.2904, 0.9303], ["B", 0.0112, 0.0429, 0.6518], ["B", 0.1289, 0.6151, 0.7567], ["O", 0.0374, 0.2492, 0.8352], ["B", 0.399, 0.0436, 0.8566], ["O", 0.4138, 0.5294, 0.7058], ["B", 0.9239, 0.1632, 0.8989], ["B", 0.3981, 0.4647, 0.7316], ["B", 0.2379, 0.7356, 0.6369], ["B", 0.058, 0.3899, 0.637], ["O", 0.1767, 0.7472, 0.9068], ["O", 0.2118, 0.7081, 0.6653], ["O", 0.3706, 0.1706, 0.794], ["O", 0.9343, 0.3958, 0.8407], ["B", 0.457, 0.1342, 0.809], ["O", 0.9574, 0.9912, 0.76], ["O", 0.2015, 0.3525, 0.9656], ["Hf", 0.5151, 0.702, 0.9359], ["O", 0.7999, 0.6253, 0.6229], ["O", 0.1324, 0.8598, 0.8671], ["O", 0.0151, 0.3465, 0.6642], ["Hf", 0.3158, 0.8768, 0.9364], ["B", 0.834, 0.4486, 0.9503], ["B", 0.9917, 0.6698, 0.7271], ["O", 0.068, 0.6101, 0.8657], ["O", 0.6811, 0.1647, 0.7641], ["B", 0.7242, 0.3238, 0.7021], ["O", 0.1044, 0.1969, 0.7897], ["O", 0.3164, 0.6819, 0.623], ["B", 0.2848, 0.1494, 0.6533], ["O", 0.4059, 0.0198, 0.8284], ["O", 0.1488, 0.1095, 0.6623], ["O", 0.2678, 0.4046, 0.8128], ["O", 0.5715, 0.415, 0.6686], ["O", 0.6615, 0.8145, 0.6218], ["B", 0.1253, 0.7376, 0.8802], ["Hf", 0.7326, 0.8663, 0.7651], ["B", 0.4987, 0.8989, 0.8839], ["O", 0.8141, 0.4332, 0.6852], ["O", 0.3357, 0.4869, 0.9212], ["O", 0.8366, 0.689, 0.966], ["B", 0.9467, 0.1179, 0.9511]]}, "structure_after_r2scan": {"lattice_angstrom": [[9.228, 5.328, 0.0], [-9.228, 5.328, 0.0], [0.0, 0.0, 46.549]], "sites_fractional": [["Si", 0.0039, 0.4955, 0.5876], ["Si", 0.17, 0.8296, 0.5884], ["Si", 0.9992, 0.998, 0.5898], ["Si", 0.1644, 0.3336, 0.5881], ["Si", 0.3319, 0.6678, 0.5881], ["Si", 0.3332, 0.1657, 0.5903], ["Si", 0.5037, 0.5084, 0.5892], ["Si", 0.6673, 0.8298, 0.587], ["Si", 0.5031, 0.9969, 0.5894], ["Si", 0.6718, 0.3293, 0.5892], ["Si", 0.8306, 0.6591, 0.5889], ["Si", 0.8336, 0.1668, 0.5857], ["C", 0.1659, 0.664, 0.5739], ["C", 0.3362, 0.0004, 0.5764], ["C", 0.1671, 0.1661, 0.5764], ["C", 0.3333, 0.5001, 0.5758], ["C", 0.5006, 0.8317, 0.575], ["C", 0.503, 0.3355, 0.5782], ["C", 0.6697, 0.6659, 0.5737], ["C", 0.8342, 0.9988, 0.5753], ["C", 0.6644, 0.1629, 0.5741], ["C", 0.8361, 0.4961, 0.5755], ["C", 0.0007, 0.8307, 0.577], ["C", 0.0005, 0.3308, 0.5732], ["Si", 0.1662, 0.6659, 0.5341], ["Si", 0.3342, 0.0003, 0.5352], ["Si", 0.1665, 0.1664, 0.5352], ["Si", 0.3333, 0.5002, 0.5349], ["Si", 0.4998, 0.8331, 0.5345], ["Si", 0.5008, 0.334, 0.5357], ["Si", 0.6671, 0.6663, 0.5341], ["Si", 0.8336, 0.9996, 0.5345], ["Si", 0.6655, 0.1657, 0.5342], ["Si", 0.8339, 0.4991, 0.5348], ["Si", 0.9999, 0.8327, 0.5354], ["Si", 0.0002, 0.3331, 0.5337], ["C", 0.1667, 0.5, 0.5212], ["C", 0.3333, 0.8333, 0.5212], ["C", 0.1667, 1.0, 0.5212], ["C", 0.3333, 0.3333, 0.5212], ["C", 0.5, 0.6667, 0.5212], ["C", 0.5, 0.1667, 0.5212], ["C", 0.6667, 0.5, 0.5212], ["C", 0.8333, 0.8333, 0.5212], ["C", 0.6667, 1.0, 0.5212], ["C", 0.8333, 0.3333, 0.5212], ["C", 0.0, 0.6667, 0.5212], ["C", 0.0, 0.1667, 0.5212], ["Si", 0.1667, 0.5, 0.4805], ["Si", 0.3333, 0.8333, 0.4805], ["Si", 0.1667, 1.0, 0.4805], ["Si", 0.3333, 0.3333, 0.4805], ["Si", 0.5, 0.6667, 0.4805], ["Si", 0.5, 0.1667, 0.4805], ["Si", 0.6667, 0.5, 0.4805], ["Si", 0.8333, 0.8333, 0.4805], ["Si", 0.6667, 1.0, 0.4805], ["Si", 0.8333, 0.3333, 0.4805], ["Si", 0.0, 0.6667, 0.4805], ["Si", 0.0, 0.1667, 0.4805], ["C", 0.1667, 0.6667, 0.467], ["C", 0.3333, 0.0, 0.467], ["C", 0.1667, 0.1667, 0.467], ["C", 0.3333, 0.5, 0.467], ["C", 0.5, 0.8333, 0.467], ["C", 0.5, 0.3333, 0.467], ["C", 0.6667, 0.6667, 0.467], ["C", 0.8333, 0.0, 0.467], ["C", 0.6667, 0.1667, 0.467], ["C", 0.8333, 0.5, 0.467], ["C", 0.0, 0.8333, 0.467], ["C", 0.0, 0.3333, 0.467], ["Si", 0.1667, 0.6667, 0.4264], ["Si", 0.3333, 0.0, 0.4264], ["Si", 0.1667, 0.1667, 0.4264], ["Si", 0.3333, 0.5, 0.4264], ["Si", 0.5, 0.8333, 0.4264], ["Si", 0.5, 0.3333, 0.4264], ["Si", 0.6667, 0.6667, 0.4264], ["Si", 0.8333, 0.0, 0.4264], ["Si", 0.6667, 0.1667, 0.4264], ["Si", 0.8333, 0.5, 0.4264], ["Si", 0.0, 0.8333, 0.4264], ["Si", 0.0, 0.3333, 0.4264], ["C", 1.0, 0.5, 0.413], ["C", 0.1667, 0.8333, 0.413], ["C", 0.0, 0.0, 0.413], ["C", 0.1667, 0.3333, 0.413], ["C", 0.3333, 0.6667, 0.413], ["C", 0.3333, 0.1667, 0.413], ["C", 0.5, 0.5, 0.413], ["C", 0.6667, 0.8333, 0.413], ["C", 0.5, 1.0, 0.413], ["C", 0.6667, 0.3333, 0.413], ["C", 0.8333, 0.6667, 0.413], ["C", 0.8333, 0.1667, 0.413], ["Si", 1.0, 0.5, 0.3724], ["Si", 0.1667, 0.8333, 0.3724], ["Si", 0.0, 0.0, 0.3724], ["Si", 0.1667, 0.3333, 0.3724], ["Si", 0.3333, 0.6667, 0.3724], ["Si", 0.3333, 0.1667, 0.3724], ["Si", 0.5, 0.5, 0.3724], ["Si", 0.6667, 0.8333, 0.3724], ["Si", 0.5, 1.0, 0.3724], ["Si", 0.6667, 0.3333, 0.3724], ["Si", 0.8333, 0.6667, 0.3724], ["Si", 0.8333, 0.1667, 0.3724], ["C", 0.1667, 0.6667, 0.3588], ["C", 0.3333, 0.0, 0.3588], ["C", 0.1667, 0.1667, 0.3588], ["C", 0.3333, 0.5, 0.3588], ["C", 0.5, 0.8333, 0.3588], ["C", 0.5, 0.3333, 0.3588], ["C", 0.6667, 0.6667, 0.3588], ["C", 0.8333, 0.0, 0.3588], ["C", 0.6667, 0.1667, 0.3588], ["C", 0.8333, 0.5, 0.3588], ["C", 0.0, 0.8333, 0.3588], ["C", 0.0, 0.3333, 0.3588], ["H", 0.1667, 0.6667, 0.3358], ["H", 0.3333, 0.0, 0.3358], ["H", 0.1667, 0.1667, 0.3358], ["H", 0.3333, 0.5, 0.3358], ["H", 0.5, 0.8333, 0.3358], ["H", 0.5, 0.3333, 0.3358], ["H", 0.6667, 0.6667, 0.3358], ["H", 0.8333, 0.0, 0.3358], ["H", 0.6667, 0.1667, 0.3358], ["H", 0.8333, 0.5, 0.3358], ["H", 0.0, 0.8333, 0.3358], ["H", 0.0, 0.3333, 0.3358], ["Si", 0.9932, 0.4981, 0.9995], ["Si", 0.1641, 0.8338, 0.0004], ["Si", 0.998, 0.0054, 0.0002], ["Si", 0.1713, 0.3382, 0.0011], ["Si", 0.3324, 0.6718, 0.999], ["Si", 0.3317, 0.1639, 0.0026], ["Si", 0.494, 0.4999, 0.0007], ["Si", 0.6628, 0.8329, 0.0002], ["Si", 0.4969, 0.0001, 0.9989], ["Si", 0.6712, 0.3377, 0.9996], ["Si", 0.8327, 0.6713, 0.0006], ["Si", 0.8344, 0.1642, 0.9999], ["C", 0.1628, 0.6648, 0.0126], ["C", 0.3319, 0.9985, 0.0146], ["C", 0.1663, 0.1689, 0.0142], ["C", 0.333, 0.5054, 0.0142], ["C", 0.4985, 0.8353, 0.0135], ["C", 0.5009, 0.335, 0.0127], ["C", 0.6628, 0.6655, 0.0132], ["C", 0.8299, 0.998, 0.0141], ["C", 0.6674, 0.1678, 0.012], ["C", 0.8326, 0.504, 0.0142], ["C", 0.9995, 0.8383, 0.0132], ["C", 0.0004, 0.334, 0.0127], ["Si", 0.166, 0.6659, 0.0536], ["Si", 0.3331, 0.999, 0.0544], ["Si", 0.166, 0.1666, 0.0544], ["Si", 0.3333, 0.5016, 0.0543], ["Si", 0.4995, 0.8337, 0.0538], ["Si", 0.5009, 0.3342, 0.0539], ["Si", 0.6655, 0.666, 0.054], ["Si", 0.8323, 0.9992, 0.0542], ["Si", 0.6667, 0.1664, 0.0534], ["Si", 0.8333, 0.5008, 0.0542], ["Si", 0.0001, 0.8346, 0.0539], ["Si", 0.0002, 0.3336, 0.0537], ["C", 0.1667, 0.5, 0.0675], ["C", 0.3333, 0.8333, 0.0675], ["C", 0.1667, 1.0, 0.0675], ["C", 0.3333, 0.3333, 0.0675], ["C", 0.5, 0.6667, 0.0675], ["C", 0.5, 0.1667, 0.0675], ["C", 0.6667, 0.5, 0.0675], ["C", 0.8333, 0.8333, 0.0675], ["C", 0.6667, 1.0, 0.0675], ["C", 0.8333, 0.3333, 0.0675], ["C", 0.0, 0.6667, 0.0675], ["C", 0.0, 0.1667, 0.0675], ["Si", 0.1667, 0.5, 0.1082], ["Si", 0.3333, 0.8333, 0.1082], ["Si", 0.1667, 1.0, 0.1082], ["Si", 0.3333, 0.3333, 0.1082], ["Si", 0.5, 0.6667, 0.1082], ["Si", 0.5, 0.1667, 0.1082], ["Si", 0.6667, 0.5, 0.1082], ["Si", 0.8333, 0.8333, 0.1082], ["Si", 0.6667, 1.0, 0.1082], ["Si", 0.8333, 0.3333, 0.1082], ["Si", 0.0, 0.6667, 0.1082], ["Si", 0.0, 0.1667, 0.1082], ["C", 0.1667, 0.6667, 0.1217], ["C", 0.3333, 0.0, 0.1217], ["C", 0.1667, 0.1667, 0.1217], ["C", 0.3333, 0.5, 0.1217], ["C", 0.5, 0.8333, 0.1217], ["C", 0.5, 0.3333, 0.1217], ["C", 0.6667, 0.6667, 0.1217], ["C", 0.8333, 0.0, 0.1217], ["C", 0.6667, 0.1667, 0.1217], ["C", 0.8333, 0.5, 0.1217], ["C", 0.0, 0.8333, 0.1217], ["C", 0.0, 0.3333, 0.1217], ["Si", 0.1667, 0.6667, 0.1623], ["Si", 0.3333, 0.0, 0.1623], ["Si", 0.1667, 0.1667, 0.1623], ["Si", 0.3333, 0.5, 0.1623], ["Si", 0.5, 0.8333, 0.1623], ["Si", 0.5, 0.3333, 0.1623], ["Si", 0.6667, 0.6667, 0.1623], ["Si", 0.8333, 0.0, 0.1623], ["Si", 0.6667, 0.1667, 0.1623], ["Si", 0.8333, 0.5, 0.1623], ["Si", 0.0, 0.8333, 0.1623], ["Si", 0.0, 0.3333, 0.1623], ["C", 1.0, 0.5, 0.1757], ["C", 0.1667, 0.8333, 0.1757], ["C", 0.0, 0.0, 0.1757], ["C", 0.1667, 0.3333, 0.1757], ["C", 0.3333, 0.6667, 0.1757], ["C", 0.3333, 0.1667, 0.1757], ["C", 0.5, 0.5, 0.1757], ["C", 0.6667, 0.8333, 0.1757], ["C", 0.5, 1.0, 0.1757], ["C", 0.6667, 0.3333, 0.1757], ["C", 0.8333, 0.6667, 0.1757], ["C", 0.8333, 0.1667, 0.1757], ["Si", 1.0, 0.5, 0.2164], ["Si", 0.1667, 0.8333, 0.2164], ["Si", 0.0, 0.0, 0.2164], ["Si", 0.1667, 0.3333, 0.2164], ["Si", 0.3333, 0.6667, 0.2164], ["Si", 0.3333, 0.1667, 0.2164], ["Si", 0.5, 0.5, 0.2164], ["Si", 0.6667, 0.8333, 0.2164], ["Si", 0.5, 1.0, 0.2164], ["Si", 0.6667, 0.3333, 0.2164], ["Si", 0.8333, 0.6667, 0.2164], ["Si", 0.8333, 0.1667, 0.2164], ["C", 0.1667, 0.6667, 0.2299], ["C", 0.3333, 0.0, 0.2299], ["C", 0.1667, 0.1667, 0.2299], ["C", 0.3333, 0.5, 0.2299], ["C", 0.5, 0.8333, 0.2299], ["C", 0.5, 0.3333, 0.2299], ["C", 0.6667, 0.6667, 0.2299], ["C", 0.8333, 0.0, 0.2299], ["C", 0.6667, 0.1667, 0.2299], ["C", 0.8333, 0.5, 0.2299], ["C", 0.0, 0.8333, 0.2299], ["C", 0.0, 0.3333, 0.2299], ["H", 0.1667, 0.6667, 0.2529], ["H", 0.3333, 0.0, 0.2529], ["H", 0.1667, 0.1667, 0.2529], ["H", 0.3333, 0.5, 0.2529], ["H", 0.5, 0.8333, 0.2529], ["H", 0.5, 0.3333, 0.2529], ["H", 0.6667, 0.6667, 0.2529], ["H", 0.8333, 0.0, 0.2529], ["H", 0.6667, 0.1667, 0.2529], ["H", 0.8333, 0.5, 0.2529], ["H", 0.0, 0.8333, 0.2529], ["H", 0.0, 0.3333, 0.2529], ["B", 0.5154, 0.2865, 0.6823], ["O", 0.8534, 0.0372, 0.8009], ["B", 0.3155, 0.3626, 0.9069], ["O", 0.5633, 0.4797, 0.8077], ["O", 0.9147, 0.0357, 0.6707], ["B", 0.6121, 0.684, 0.636], ["O", 0.6848, 0.1369, 0.6606], ["B", 0.5746, 0.9955, 0.652], ["O", 0.0848, 0.4802, 0.7483], ["O", 0.1227, 0.0686, 0.8771], ["O", 0.9951, 0.0325, 0.965], ["Hf", 0.9232, 0.1974, 0.6924], ["O", 0.7867, 0.0228, 0.8948], ["O", 0.8552, 0.1554, 0.9649], ["O", 0.8836, 0.5846, 0.8324], ["B", 0.4147, 0.7662, 0.7556], ["O", 0.9638, 0.8485, 0.9011], ["O", 0.3748, 0.1562, 0.8662], ["O", 0.5153, 0.553, 0.6235], ["O", 0.9541, 0.2667, 0.882], ["O", 0.7692, 0.7936, 0.8077], ["O", 0.7638, 0.039, 0.7342], ["B", 0.1411, 0.3004, 0.8149], ["O", 0.2954, 0.317, 0.8802], ["B", 0.9844, 0.0807, 0.7839], ["O", 0.5845, 0.8862, 0.8652], ["O", 0.5842, 0.2636, 0.7056], ["O", 0.5167, 0.9935, 0.6249], ["B", 0.73, 0.9515, 0.8698], ["O", 0.0297, 0.664, 0.7553], ["B", 0.7421, 0.151, 0.7402], ["Hf", 0.7651, 0.5804, 0.7997], ["B", 0.0722, 0.9227, 0.8822], ["O", 0.4241, 0.9706, 0.8801], ["O", 0.3295, 0.1625, 0.6251], ["O", 0.2743, 0.7134, 0.7654], ["B", 0.2632, 0.1739, 0.874], ["O", 0.4629, 0.4971, 0.9643], ["O", 0.144, 0.3416, 0.6231], ["B", 0.3235, 0.4056, 0.9504], ["O", 0.5368, 0.8826, 0.6691], ["O", 0.5306, 0.8004, 0.7732], ["O", 0.7634, 0.4171, 0.7782], ["O", 0.4691, 0.8286, 0.9114], ["B", 0.7354, 0.2149, 0.6349], ["Hf", 0.3875, 0.3612, 0.7863], ["O", 0.4927, 0.4331, 0.7472], ["O", 0.3421, 0.6847, 0.9634], ["O", 0.6554, 0.6907, 0.6644], ["O", 0.4419, 0.7851, 0.7268], ["O", 0.9601, 0.4821, 0.9646], ["O", 0.6045, 0.214, 0.8066], ["O", 0.1902, 0.8158, 0.6229], ["O", 0.0185, 0.4791, 0.6228], ["O", 0.0739, 0.286, 0.7214], ["B", 0.9767, 0.3084, 0.854], ["O", 0.2801, 0.4321, 0.7497], ["O", 0.6533, 0.8211, 0.9651], ["O", 0.7731, 0.6909, 0.7618], ["O", 0.6915, 0.3065, 0.6243], ["B", 0.811, 0.9207, 0.8209], ["O", 0.3328, 0.1576, 0.9683], ["O", 0.8291, 0.4953, 0.924], ["B", 0.1014, 0.7103, 0.679], ["O", 0.9878, 0.1615, 0.9241], ["B", 0.9566, 0.5288, 0.8465], ["B", 0.6894, 0.2736, 0.7828], ["Hf", 0.5361, 0.7365, 0.6964], ["O", 0.8182, 0.9474, 0.8492], ["O", 0.9949, 0.7192, 0.6661], ["B", 0.3181, 0.1533, 0.94], ["O", 0.8693, 0.6693, 0.7172], ["Hf", 0.7804, 0.5815, 0.6644], ["O", 0.1642, 0.8304, 0.9657], ["O", 0.3032, 0.0492, 0.9227], ["O", 0.7915, 0.2548, 0.7178], ["O", 0.4803, 0.9905, 0.9643], ["O", 0.6435, 0.6564, 0.9145], ["O", 0.9872, 0.9931, 0.6245], ["O", 0.7081, 0.7671, 0.7223], ["O", 0.8277, 0.1816, 0.6207], ["O", 0.3883, 0.1676, 0.6744], ["O", 0.1028, 0.6951, 0.7085], ["B", 0.7802, 0.6991, 0.7329], ["O", 0.6979, 0.3564, 0.9645], ["B", 0.1445, 0.3996, 0.7394], ["Hf", 0.8303, 0.6802, 0.9245], ["O", 0.3264, 0.2849, 0.9306], ["B", 0.0177, 0.0422, 0.6522], ["B", 0.1377, 0.6226, 0.7563], ["O", 0.0474, 0.26, 0.837], ["B", 0.3974, 0.044, 0.8585], ["O", 0.4209, 0.5283, 0.7065], ["B", 0.9134, 0.1514, 0.8997], ["B", 0.4031, 0.4641, 0.7323], ["B", 0.2405, 0.7354, 0.6368], ["B", 0.0607, 0.3898, 0.6367], ["O", 0.1723, 0.7404, 0.9071], ["O", 0.2163, 0.71, 0.6654], ["O", 0.3686, 0.1734, 0.7969], ["O", 0.9227, 0.3882, 0.8416], ["B", 0.4584, 0.137, 0.8107], ["O", 0.9656, 0.9956, 0.7619], ["O", 0.1971, 0.3489, 0.966], ["Hf", 0.5109, 0.6962, 0.9368], ["O", 0.8015, 0.6268, 0.6229], ["O", 0.1307, 0.8533, 0.8672], ["O", 0.0196, 0.3485, 0.6643], ["Hf", 0.3126, 0.8727, 0.9368], ["B", 0.8301, 0.4426, 0.9507], ["B", 0.998, 0.6754, 0.7272], ["O", 0.0663, 0.6032, 0.8656], ["O", 0.6924, 0.1697, 0.7652], ["B", 0.7292, 0.3269, 0.7028], ["O", 0.1087, 0.2042, 0.7913], ["O", 0.3186, 0.6813, 0.6231], ["B", 0.2908, 0.145, 0.6534], ["O", 0.4117, 0.0245, 0.8304], ["O", 0.1545, 0.1011, 0.6631], ["O", 0.2736, 0.4155, 0.8133], ["O", 0.5759, 0.4142, 0.669], ["O", 0.6631, 0.8133, 0.622], ["B", 0.123, 0.7309, 0.8803], ["Hf", 0.7394, 0.872, 0.765], ["B", 0.4935, 0.8945, 0.8849], ["O", 0.8195, 0.4353, 0.6857], ["O", 0.3281, 0.4813, 0.9216], ["O", 0.8348, 0.6846, 0.9659], ["B", 0.9444, 0.1143, 0.9515]]}, "definitions": "The barrier for holes is the channel's valence edge less the insulator's, and that for electrons is the insulator's conduction edge less the channel's. By our own rule, the glass's valence edge passes over one filled level for every 20 anions, which in oxides usually puts it 0.2 to 0.7 eV under the highest, and with nitrogen can put it further. Its conduction edge passes over up to as many empty levels that are spread over fewer than ten atoms.", "run_times": ["r²SCAN and HSE06 on the channel's crystal (8 atoms): 8 s on 16 vCPUs (Intel Xeon).", "melt, quench and vibrations of the glass with PET-MAD, 6 runs (117 atoms): 2,475 to 3,810 s each on 4 vCPUs (AMD EPYC).", "r²SCAN relaxation of the glass in the DFT code, 6 runs (117 atoms): 193 to 796 s each on 16 vCPUs (AMD EPYC).", "levels of the glass in the DFT code, once with HSE06 and twice with dielectric-dependent PBE0, 6 runs (117 atoms): 282 to 565 s each on 16 vCPUs (AMD EPYC, Intel Xeon).", "melt and quench of the insulator on the channel with PET-MAD, 10 runs (297 atoms): 1,082 to 5,995 s each on 16 vCPUs (AMD EPYC).", "r²SCAN relaxation of the stack in the DFT code, 10 runs (393 atoms): 210 to 457 s each on 16 vCPUs (AMD EPYC, Intel Xeon)."]}